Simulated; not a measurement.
{"formula": "Y2CoRhC", "space_group": "P4/mmm", "property": "magnetic ground state among collinear orders", "method": {"name": "r²SCAN", "program": "dft", "known_error": "On metals of V to Ni other than oxides and halides in our tests, it told rightly whether a magnet has a net moment or is an antiferromagnet in 82 of 96, made strong magnets' net moments 14% too large on average, and gave moments to 13 of 22 that have no magnetic order. Its competing phases and elements may have used any of our builds. Put on one zero, their energies agreed within 0.13 meV per atom in nine of ten, but about one magnetic run in fifty ended in another state."}, "notes": ["The moments are spins alone, and a site's is that within a sphere whose radius is about 0.4 of its atom's shortest bond.", "r²SCAN puts the magnetic metals Cr, Fe and Co too low in energy beside many of their compounds, so one that has been made can seem unstable, most of all where that element is among its competing phases.", "Plain r²SCAN's moments in the antiferromagnetic metals that we tested were about right where the measured ones are large, but 1 to 2 μB too high where those are about 2 μB or less. Plain r²SCAN also gives moments, small or large, to many metals that have no magnetic order."], "caution": "Some of these results are doubtful; see the notes after them.", "structure": {"cell": {"a": 4.933, "c": 3.577}, "sites": [["Y", "2e", 0, 0.5, 0.5], ["Co", "1a", 0, 0, 0], ["Rh", "1c", 0.5, 0.5, 0], ["C", "1b", 0, 0, 0.5]], "relaxed_in": "r²SCAN", "starting_structure": "a calculated one from the Alexandria database"}, "values": {"magnetic_order": "antiferromagnetic", "kind_of_order_is_decided_in_this_method": true, "net_moment_μB_per_formula_unit": 0.0, "site_moments_μB": {"Co": [1.23, -1.23], "Rh": [0.22, -0.22]}, "list_of_orders": [{"order": "the ground state's order (spins opposed in none of the Co–Rh pairs at 3.49 Å, all of the Co–Co pairs at 3.57 Å, all of the Rh–Rh pairs at 3.57 Å and none of the Co–Co pairs at 4.93 Å)", "energy_meV_per_magnetic_atom": -45}, {"order": "spins opposed in all of the Co–Co pairs at 3.57 Å and all at 4.93 Å (no moment on Rh)", "energy_meV_per_magnetic_atom": -25}, {"order": "spins opposed in all of the Co–Co pairs at 3.57 Å and half at 4.93 Å (no moment on Rh)", "energy_meV_per_magnetic_atom": -10.5}, {"order": "parallel spins (0.9 μB on Co and 0.5 μB on Rh)", "energy_meV_per_magnetic_atom": 0}]}, "ground_state": {"method": "r²SCAN", "program": "dft", "energy_above_hull_meV_per_atom": 97}, "notes_on_the_results": {"notes": ["By their coarse meshes of k-points, the list's energies can be several meV off.", "Spins are opposed in all of the Co–Co pairs at 3.58 Å and in none at 4.93 Å. The spins form alternating (001) layers, 3.6 Å apart.", "This is the lowest state found from 11 collinear starts. The list's distances and energies, per Co, are from rougher runs with fewer k-points, on the structure relaxed from parallel spins. With the two compared states relaxed and with the full k-points, this state lies 42 meV per Co below parallel spins. The list leaves out further states, from +20 up."]}}